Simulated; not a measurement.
{"series": "Re through openings in monolayer 1H-NbS₂", "what_changes": "the opening", "about": "These values are gathered from the members' own records, and the series may have further members that aren't given here. A pair of members is compared in the methods that have both. The methods disagree on it if two put it in opposite orders, each by more than any stated margin, and it's otherwise too close to tell if one is within that margin. Signs are counted likewise. A percentage is null where the mean size is within the margin. Agreement between methods doesn't show that they're right.", "quantities": [{"quantity": "the barrier for one neutral atom to pass through, from where it lands on the upper face (0 where it falls into the opening; a low one can hide a deep trap, as it leaves out the energy to get away), in eV", "methods_and_checks": ["Plane-wave PAW DFT in our DFT code, on a neutral, free-standing sheet. r²SCAN+rVV10 (in TaS₂ and NbS₂, rev-vdW-DF2) relaxed the minima and paths, which the learned potential PET-MAD-S 1.6 proposed, and the other functionals are single points at its structures. The barriers are unchecked, as we found no measured one for a metal's passage through a known opening. Against related measurements, mostly on supported sheets or bulk crystals, r²SCAN+rVV10 missed two of our marks. Taking a top under the free atom's energy plus 0.3 eV as passable, it gave 4 of 5 reported outcomes (3 of them inferred with DFT's help), but not the only one that was blocked, Au at bilayer silica. For K on graphene it gave a binding 46% (0.46 eV) stronger, and a height just over 7% lower, than those on graphite, against marks of 25% and 7%. It met our marks on 6 bond lengths in graphene's holes (1.2% off on average; 4 are EXAFS fits of N-doped carbon powders) and on adatoms' sites and magnetism (5 of 6 right, but not Co's site). The search can miss a lower path or minimum. A second one, with other random starts and twice the effort, moved 5 of 58 random cases' barriers by over 0.1 eV: one down by 0.4 eV (53%), and four up by 8 to 14%. Another learned potential led DFT to a barrier over 0.1 eV lower in 2 of 27 (by 4 to 5%), and to such a deeper minimum in 1 of 28 (by 7% of its binding). Cells about twice as large moved 10 barriers by 0.05 eV on average (1.5% of their mean, but 45% of the smallest), and their binding energies by up to 7%, though the cases that depend most on the k-mesh weren't among them. In 4 cases VASP, on the same structures, differed by up to 0.02 eV in the barrier (at most 8%) and up to 0.13 eV in the binding energy (29% of that one)."], "members": [{"member": "no defect", "rev-vdW-DF2": 2.6, "r²SCAN+rVV10": 2.78, "RPBE": 2.76}, {"member": "one S vacancy in the upper face", "note": "From above the atom can stop at a height of 1.7 Å, but a way that never rises more than 0.1 eV above that leads on to a minimum that is 0.05 eV lower, in rev-vdW-DF2 on the coarser k-mesh. So that minimum is taken as the landing. A trap lies on the path, out of which the atom has to climb about 1.8 eV in rev-vdW-DF2, more than the barrier from above. On the way from below the atom meets a trap, out of which it has to climb about 1.8 eV in rev-vdW-DF2, more than the barrier from that side.", "rev-vdW-DF2": 1.47, "r²SCAN+rVV10": 1.53, "RPBE": 1.55}, {"member": "two S vacancies, one in each face and as close as they can be", "rev-vdW-DF2": 2.04, "r²SCAN+rVV10": 2.31, "RPBE": 2.1}], "agreement": {"margin": 0.1, "all methods": {"on_each_member's_sign": {"agree": 3, "disagree": 0}, "on_each_pair's_order": {"agree": 3, "disagree": 0}}, "r²SCAN+rVV10 against rev-vdW-DF2": {"on_each_member's_sign": {"agree": 3, "disagree": 0}, "on_each_pair's_order": {"agree": 3, "disagree": 0}, "mean_difference": 0.17, "mean_absolute_difference_as_percent_of_the_mean_size": 8.3, "mean_absolute_difference_in_changes_between_members_as_percent_of_their_mean_size": 18.6}, "RPBE against rev-vdW-DF2": {"on_each_member's_sign": {"agree": 3, "disagree": 0}, "on_each_pair's_order": {"agree": 3, "disagree": 0}, "mean_difference": 0.1, "mean_absolute_difference_as_percent_of_the_mean_size": 4.9, "mean_absolute_difference_in_changes_between_members_as_percent_of_their_mean_size": 8.8}}}, {"quantity": "the atom's binding energy in the deepest minimum that was found at the opening with the sheet's atoms in their places, from the free atom (positive where it binds), in eV", "methods_and_checks": ["Plane-wave PAW DFT in our DFT code, on a neutral, free-standing sheet. r²SCAN+rVV10 (in TaS₂ and NbS₂, rev-vdW-DF2) relaxed the minima and paths, which the learned potential PET-MAD-S 1.6 proposed, and the other functionals are single points at its structures. The barriers are unchecked, as we found no measured one for a metal's passage through a known opening. Against related measurements, mostly on supported sheets or bulk crystals, r²SCAN+rVV10 missed two of our marks. Taking a top under the free atom's energy plus 0.3 eV as passable, it gave 4 of 5 reported outcomes (3 of them inferred with DFT's help), but not the only one that was blocked, Au at bilayer silica. For K on graphene it gave a binding 46% (0.46 eV) stronger, and a height just over 7% lower, than those on graphite, against marks of 25% and 7%. It met our marks on 6 bond lengths in graphene's holes (1.2% off on average; 4 are EXAFS fits of N-doped carbon powders) and on adatoms' sites and magnetism (5 of 6 right, but not Co's site). The search can miss a lower path or minimum. A second one, with other random starts and twice the effort, moved 5 of 58 random cases' barriers by over 0.1 eV: one down by 0.4 eV (53%), and four up by 8 to 14%. Another learned potential led DFT to a barrier over 0.1 eV lower in 2 of 27 (by 4 to 5%), and to such a deeper minimum in 1 of 28 (by 7% of its binding). Cells about twice as large moved 10 barriers by 0.05 eV on average (1.5% of their mean, but 45% of the smallest), and their binding energies by up to 7%, though the cases that depend most on the k-mesh weren't among them. In 4 cases VASP, on the same structures, differed by up to 0.02 eV in the barrier (at most 8%) and up to 0.13 eV in the binding energy (29% of that one)."], "members": [{"member": "no defect", "rev-vdW-DF2": 6.71, "r²SCAN+rVV10": 5.98, "RPBE": 5.61}, {"member": "one S vacancy in the upper face", "rev-vdW-DF2": 5.93, "r²SCAN+rVV10": 5.64, "RPBE": 4.83}, {"member": "two S vacancies, one in each face and as close as they can be", "rev-vdW-DF2": 6.77, "r²SCAN+rVV10": 6.55, "RPBE": 5.7}], "agreement": {"margin": 0.1, "all methods": {"on_each_member's_sign": {"agree": 3, "disagree": 0}, "on_each_pair's_order": {"agree": 2, "disagree": 0, "too_close_to_tell": 1}}, "r²SCAN+rVV10 against rev-vdW-DF2": {"on_each_member's_sign": {"agree": 3, "disagree": 0}, "on_each_pair's_order": {"agree": 2, "disagree": 0, "too_close_to_tell": 1}, "mean_difference": -0.413, "mean_absolute_difference_as_percent_of_the_mean_size": 6.4, "mean_absolute_difference_in_changes_between_members_as_percent_of_their_mean_size": 60.7}, "RPBE against rev-vdW-DF2": {"on_each_member's_sign": {"agree": 3, "disagree": 0}, "on_each_pair's_order": {"agree": 2, "disagree": 0, "too_close_to_tell": 1}, "mean_difference": -1.09, "mean_absolute_difference_as_percent_of_the_mean_size": 16.8, "mean_absolute_difference_in_changes_between_members_as_percent_of_their_mean_size": 3.6}}}]}